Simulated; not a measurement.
{"formula": "CaMgSnAs2", "space_group": "Cmc2_1", "property": "orbital make-up of the electronic states", "method": {"name": "r²SCAN+rVV10, with Löwdin's projections of the states", "program": "our DFT code", "known_error": "In our tests on 61 crystals, our DFT code and VASP agreed within 0.05 eV on a centre and 1 point on a share nine times in ten, but another choice of orbitals often changes a share by 10 to 60% of itself, and typically moves a centre by 0.1 eV, or by 0.3 for an early metal's d and 0.7 for a metal's p."}, "notes": ["Our DFT code projects the states on free atoms' orbitals, made orthogonal by Löwdin's method, and our own script averages over energy, so counts and shares are approximate.", "A shell's centre is the mean energy of the middle 80% of its filled states, over all its element's atoms, and its marks are the means around their 10% and 90% points. Its count includes its share of the bonds, so a formally empty shell has one too.", "Energies are from the valence-band top, and states are counted down to −17 eV. A shell may have gaps between its marks, so its centre is a mean and needn't be a level. Weight in a distant band can pull a mark far out, and the centre too.", "The shares of the highest filled and the lowest empty state are means over any states that are degenerate with them. Those within 0.3 eV can differ, since a flatter band nearby can outweigh that state.", "The rest of the states lies in shells that aren't named, such as most elements' outer s, or in no orbital, as between the atoms. Most metals' empty p shells aren't projected on, so their neighbours' counts and shares take in part of that weight.", "The empty d shell of Ca is projected on for the shares, and not for the counts.", "The d shell of Ca is wide enough to take in part of the neighbours' states, so its weight in the filled states can be too high.", "These states are calculated without spin–orbit coupling, which would split Sn 5p."], "caution": "The crystal's structure or ground state is in some doubt; see the notes after the results.", "values": {"filled_shells": {"Sn 5s": {"electrons_per_atom": 1.7, "centre_eV": -6.31, "lower_mark_eV": -10.3, "upper_mark_eV": -1.4}, "Sn 5p": {"electrons_per_atom": 2.3, "centre_eV": null, "lower_mark_eV": null, "upper_mark_eV": -0.9}, "As 4s": {"electrons_per_atom": 1.7, "centre_eV": -10.45, "lower_mark_eV": -11.5, "upper_mark_eV": -6.8}, "As 4p": {"electrons_per_atom": 4.5, "centre_eV": -2.23, "lower_mark_eV": -4.7, "upper_mark_eV": -0.8}}, "shares_within_0.3_eV_of_the_valence_band_top_percent": {"As 4p": 58, "Sn 5p": 17, "Sn 5s": 12, "Ca 3d": 8, "As 4s": 1, "the rest": 4}, "shares_within_0.3_eV_of_the_conduction_band_bottom_percent": {"Sn 5p": 42, "Ca 3d": 17, "As 4p": 16, "As 4s": 6, "Sn 5s": 4, "the rest": 14}, "shares_of_the_highest_filled_state_percent": {"As 4p": 66, "Sn 5p": 13, "Sn 5s": 12, "Ca 3d": 4, "the rest": 4}, "shares_of_the_lowest_empty_state_percent": {"Sn 5p": 45, "As 4p": 12, "As 4s": 11, "Ca 3d": 11, "Sn 5s": 6, "the rest": 14}}, "structure": {"cell": {"a": 4.16, "b": 14.553, "c": 8.519}, "sites": [["Ca", "4a", 0, 0.1733, 0], ["Mg", "4a", 0, 0.4027, 0.18], ["Sn", "4a", 0, 0.09, 0.3652], ["As", "4a", 0, 0.2018, 0.6296], ["As", "4a", 0, 0.4749, 0.4593]], "relaxed_in": "r²SCAN+rVV10", "starting_structure": "a calculated one from the Open Quantum Materials Database"}, "ground_state": {"method": "r²SCAN+rVV10", "program": "our DFT code", "energy_above_hull_meV_per_atom": 89, "magnetic_order": "none"}, "notes_on_the_results": {"notes": ["Part of Sn 5p lies far down, among the s bands, which pull its lower mark down to −9.1 eV, and can pull its centre too, which comes out at −2.98 eV, so neither is given as a value.", "The remaining notes are on the crystal's structure and ground state.", "At its size, the gap in r²SCAN+rVV10 is typically 20 to 40% too narrow, by our tests, and can be under half the real one."]}, "run_times": {"this_property": ["Our DFT code, r²SCAN+rVV10 single point with density of states, 2 runs (10 atoms, 108 k-points, 1,372-point k-mesh for the density of states): 45 to 52 s each on 16 vCPUs (AMD EPYC).", "Of these, the runs added for the analysis of the shells (methods run: r²SCAN+rVV10) used 14 vCPU-minutes.", "Of these, the runs added for the analysis of the band edges (methods run: r²SCAN+rVV10) used 12 vCPU-minutes.", "A calculation may also rest on runs that weren't added for it."]}}